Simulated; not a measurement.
{"series": "On surfaces of AlF₃, a metal atom takes 1 H in exchange for the surface's halide", "what_changes": "the face or the site", "about": "These values are gathered from the members' own records, and the series may have further members that aren't given here. A pair of members is compared in the methods that have both. The methods disagree on it if two put it in opposite orders, each by more than any stated margin, and it's otherwise too close to tell if one is within that margin. Signs are counted likewise. A percentage is null where the mean size is within the margin. Agreement between methods doesn't show that they're right.", "quantities": [{"quantity": "the energy to take up the last ligand from its acid, in eV", "methods_and_checks": ["A model of a step in thermal atomic layer etching. Materials and reagents are varied systematically, so this pair needn't be a known or workable etch. Each value is the energy of its equation's right side less the left, so a large positive one is a very unfavourable step. What isn't in square brackets is a gas. Each gas is the one written molecule, though some would condense or form dimers, as those of Al and Ga do strongly. Plane-wave PAW DFT, with no zero-point terms. Learned potentials proposed the structures, r²SCAN+rVV10 converged them, and any other method is a single point on those. RPBE has no dispersion term, so can put a state that dispersion binds, as it does a large adsorbed molecule, far too high. This sort missed our check against the temperatures at which chlorosilanes and TiCl₄ begin to etch fluoride powders, which tests only an order. Over 17 cases, the energy of an atom's whole removal from one flat face in r²SCAN+rVV10 put 28 of 38 like pairs (74%) in the measured order, where the mark was 75% and chance gives 50%. Those cases rest on seven slabs, and no other ligand or sort of surface was tested. With two or more ligands on the atom, one search alone can miss a far lower form. "], "members": [{"member": "amorphous AlF₃", "note": "[surface] + H₂ → [Al with 1 H] + HF. Its own record lists a doubt.", "r²SCAN+rVV10": 1.81, "HSE06-D3(BJ)": 1.61, "rev-vdW-DF2": 1.66, "RPBE": 1.54, "ωB97M-V": 1.69}, {"member": "α-AlF₃(01-12) at its fivefold site", "note": "[surface] + H₂ → [Al with 1 H] + HF. By a learned potential, the surface with 1 H on its Al atom and 1 F fewer is metastable by about 0.5 eV.", "r²SCAN+rVV10": 2.39, "HSE06-D3(BJ)": 2.1, "rev-vdW-DF2": 2.15, "RPBE": 1.84, "ωB97M-V": 2.28}, {"member": "α-AlF₃(01-12) at its sixfold site", "note": "[surface] + H₂ → [Al with 1 H] + HF.", "r²SCAN+rVV10": 1.97, "HSE06-D3(BJ)": 1.76, "rev-vdW-DF2": 1.81, "RPBE": 1.67, "ωB97M-V": 1.85}, {"member": "α-AlF₃(01-12) with one added AlF₃ unit", "note": "[surface] + H₂ → [Al with 1 H] + HF.", "r²SCAN+rVV10": 1.75, "HSE06-D3(BJ)": 1.55, "rev-vdW-DF2": 1.61, "RPBE": 1.48, "ωB97M-V": 1.63}, {"member": "α-AlF₃(11-20)", "note": "[surface] + H₂ → [Al with 1 H] + HF.", "r²SCAN+rVV10": 1.78, "HSE06-D3(BJ)": 1.56, "rev-vdW-DF2": 1.63, "RPBE": 1.5, "ωB97M-V": 1.64}], "agreement": {"margin": 0.03, "all methods but RPBE": {"on_each_member's_sign": {"agree": 5, "disagree": 0}, "on_each_pair's_order": {"agree": 8, "disagree": 0, "too_close_to_tell": 2}}, "all methods": {"on_each_member's_sign": {"agree": 5, "disagree": 0}, "on_each_pair's_order": {"agree": 8, "disagree": 0, "too_close_to_tell": 2}}, "HSE06-D3(BJ) against r²SCAN+rVV10": {"on_each_member's_sign": {"agree": 5, "disagree": 0}, "on_each_pair's_order": {"agree": 8, "disagree": 0, "too_close_to_tell": 2}, "mean_difference": -0.224, "mean_absolute_difference_as_percent_of_the_mean_size": 11.5, "mean_absolute_difference_in_changes_between_members_as_percent_of_their_mean_size": 13.6}, "rev-vdW-DF2 against r²SCAN+rVV10": {"on_each_member's_sign": {"agree": 5, "disagree": 0}, "on_each_pair's_order": {"agree": 8, "disagree": 0, "too_close_to_tell": 2}, "mean_difference": -0.168, "mean_absolute_difference_as_percent_of_the_mean_size": 8.7, "mean_absolute_difference_in_changes_between_members_as_percent_of_their_mean_size": 14.3}, "ωB97M-V against r²SCAN+rVV10": {"on_each_member's_sign": {"agree": 5, "disagree": 0}, "on_each_pair's_order": {"agree": 8, "disagree": 0, "too_close_to_tell": 2}, "mean_difference": -0.122, "mean_absolute_difference_as_percent_of_the_mean_size": 6.3, "mean_absolute_difference_in_changes_between_members_as_percent_of_their_mean_size": 4.1}, "RPBE against r²SCAN+rVV10": {"on_each_member's_sign": {"agree": 5, "disagree": 0}, "on_each_pair's_order": {"agree": 8, "disagree": 0, "too_close_to_tell": 2}, "mean_difference": -0.334, "mean_absolute_difference_as_percent_of_the_mean_size": 17.2, "mean_absolute_difference_in_changes_between_members_as_percent_of_their_mean_size": 40.1}}}, {"quantity": "the energy for the atom to leave with its ligands, in eV", "methods_and_checks": ["A model of a step in thermal atomic layer etching. Materials and reagents are varied systematically, so this pair needn't be a known or workable etch. Each value is the energy of its equation's right side less the left, so a large positive one is a very unfavourable step. What isn't in square brackets is a gas. Each gas is the one written molecule, though some would condense or form dimers, as those of Al and Ga do strongly. Plane-wave PAW DFT, with no zero-point terms. Learned potentials proposed the structures, r²SCAN+rVV10 converged them, and any other method is a single point on those. RPBE has no dispersion term, so can put a state that dispersion binds, as it does a large adsorbed molecule, far too high. This sort missed our check against the temperatures at which chlorosilanes and TiCl₄ begin to etch fluoride powders, which tests only an order. Over 17 cases, the energy of an atom's whole removal from one flat face in r²SCAN+rVV10 put 28 of 38 like pairs (74%) in the measured order, where the mark was 75% and chance gives 50%. Those cases rest on seven slabs, and no other ligand or sort of surface was tested. With two or more ligands on the atom, one search alone can miss a far lower form. "], "members": [{"member": "amorphous AlF₃", "note": "[Al with 1 H] → [vacancy] + AlHF₂. Its own record lists a doubt.", "r²SCAN+rVV10": 4.2, "HSE06-D3(BJ)": 3.76, "rev-vdW-DF2": 3.54, "RPBE": 2.32, "ωB97M-V": 4.02}, {"member": "α-AlF₃(01-12) at its fivefold site", "note": "[Al with 1 H] → [vacancy] + AlHF₂. By a learned potential, the surface with 1 H on its Al atom and 1 F fewer is metastable by about 0.5 eV. In r²SCAN+rVV10 the vacancy can heal by 0.7 eV.", "r²SCAN+rVV10": 4.93, "HSE06-D3(BJ)": 4.57, "rev-vdW-DF2": 4.13, "RPBE": 2.82, "ωB97M-V": 4.69}, {"member": "α-AlF₃(01-12) at its sixfold site", "note": "[Al with 1 H] → [vacancy] + AlHF₂. In r²SCAN+rVV10 the vacancy can heal by 0.8 eV.", "r²SCAN+rVV10": 5.41, "HSE06-D3(BJ)": 4.98, "rev-vdW-DF2": 4.52, "RPBE": 3.08, "ωB97M-V": 5.18}, {"member": "α-AlF₃(01-12) with one added AlF₃ unit", "note": "[Al with 1 H] → [vacancy] + AlHF₂.", "r²SCAN+rVV10": 3.38, "HSE06-D3(BJ)": 3.08, "rev-vdW-DF2": 2.76, "RPBE": 1.76, "ωB97M-V": 3.2}, {"member": "α-AlF₃(11-20)", "note": "[Al with 1 H] → [vacancy] + AlHF₂. In r²SCAN+rVV10 the vacancy can heal by 0.9 eV.", "r²SCAN+rVV10": 4.13, "HSE06-D3(BJ)": 3.79, "rev-vdW-DF2": 3.41, "RPBE": 2.16, "ωB97M-V": 3.92}], "agreement": {"margin": 0.03, "all methods but RPBE": {"on_each_member's_sign": {"agree": 5, "disagree": 0}, "on_each_pair's_order": {"agree": 9, "disagree": 0, "too_close_to_tell": 1}}, "all methods": {"on_each_member's_sign": {"agree": 5, "disagree": 0}, "on_each_pair's_order": {"agree": 9, "disagree": 0, "too_close_to_tell": 1}}, "HSE06-D3(BJ) against r²SCAN+rVV10": {"on_each_member's_sign": {"agree": 5, "disagree": 0}, "on_each_pair's_order": {"agree": 9, "disagree": 0, "too_close_to_tell": 1}, "mean_difference": -0.374, "mean_absolute_difference_as_percent_of_the_mean_size": 8.5, "mean_absolute_difference_in_changes_between_members_as_percent_of_their_mean_size": 7.6}, "rev-vdW-DF2 against r²SCAN+rVV10": {"on_each_member's_sign": {"agree": 5, "disagree": 0}, "on_each_pair's_order": {"agree": 10, "disagree": 0}, "mean_difference": -0.738, "mean_absolute_difference_as_percent_of_the_mean_size": 16.7, "mean_absolute_difference_in_changes_between_members_as_percent_of_their_mean_size": 14.0}, "ωB97M-V against r²SCAN+rVV10": {"on_each_member's_sign": {"agree": 5, "disagree": 0}, "on_each_pair's_order": {"agree": 10, "disagree": 0}, "mean_difference": -0.208, "mean_absolute_difference_as_percent_of_the_mean_size": 4.7, "mean_absolute_difference_in_changes_between_members_as_percent_of_their_mean_size": 3.5}, "RPBE against r²SCAN+rVV10": {"on_each_member's_sign": {"agree": 5, "disagree": 0}, "on_each_pair's_order": {"agree": 10, "disagree": 0}, "mean_difference": -1.98, "mean_absolute_difference_as_percent_of_the_mean_size": 44.9, "mean_absolute_difference_in_changes_between_members_as_percent_of_their_mean_size": 34.0}}}, {"quantity": "the energy of the whole removal from this site, in eV", "methods_and_checks": ["A model of a step in thermal atomic layer etching. Materials and reagents are varied systematically, so this pair needn't be a known or workable etch. Each value is the energy of its equation's right side less the left, so a large positive one is a very unfavourable step. What isn't in square brackets is a gas. Each gas is the one written molecule, though some would condense or form dimers, as those of Al and Ga do strongly. Plane-wave PAW DFT, with no zero-point terms. Learned potentials proposed the structures, r²SCAN+rVV10 converged them, and any other method is a single point on those. RPBE has no dispersion term, so can put a state that dispersion binds, as it does a large adsorbed molecule, far too high. This sort missed our check against the temperatures at which chlorosilanes and TiCl₄ begin to etch fluoride powders, which tests only an order. Over 17 cases, the energy of an atom's whole removal from one flat face in r²SCAN+rVV10 put 28 of 38 like pairs (74%) in the measured order, where the mark was 75% and chance gives 50%. Those cases rest on seven slabs, and no other ligand or sort of surface was tested. With two or more ligands on the atom, one search alone can miss a far lower form. "], "members": [{"member": "amorphous AlF₃", "note": "[surface] + H₂ → [vacancy] + AlHF₂ + HF. Its own record lists a doubt.", "r²SCAN+rVV10": 6.01, "HSE06-D3(BJ)": 5.37, "rev-vdW-DF2": 5.2, "RPBE": 3.86, "ωB97M-V": 5.71}, {"member": "α-AlF₃(01-12) at its fivefold site", "note": "[surface] + H₂ → [vacancy] + AlHF₂ + HF. In r²SCAN+rVV10 the vacancy can heal by 0.7 eV.", "r²SCAN+rVV10": 7.32, "HSE06-D3(BJ)": 6.67, "rev-vdW-DF2": 6.28, "RPBE": 4.66, "ωB97M-V": 6.97}, {"member": "α-AlF₃(01-12) at its sixfold site", "note": "[surface] + H₂ → [vacancy] + AlHF₂ + HF. In r²SCAN+rVV10 the vacancy can heal by 0.8 eV.", "r²SCAN+rVV10": 7.38, "HSE06-D3(BJ)": 6.74, "rev-vdW-DF2": 6.33, "RPBE": 4.75, "ωB97M-V": 7.03}, {"member": "α-AlF₃(01-12) with one added AlF₃ unit", "note": "[surface] + H₂ → [vacancy] + AlHF₂ + HF.", "r²SCAN+rVV10": 5.14, "HSE06-D3(BJ)": 4.63, "rev-vdW-DF2": 4.37, "RPBE": 3.24, "ωB97M-V": 4.83}, {"member": "α-AlF₃(11-20)", "note": "[surface] + H₂ → [vacancy] + AlHF₂ + HF. In r²SCAN+rVV10 the vacancy can heal by 0.9 eV.", "r²SCAN+rVV10": 5.9, "HSE06-D3(BJ)": 5.35, "rev-vdW-DF2": 5.04, "RPBE": 3.66, "ωB97M-V": 5.57}], "agreement": {"margin": 0.03, "all methods but RPBE": {"on_each_member's_sign": {"agree": 5, "disagree": 0}, "on_each_pair's_order": {"agree": 9, "disagree": 0, "too_close_to_tell": 1}}, "all methods": {"on_each_member's_sign": {"agree": 5, "disagree": 0}, "on_each_pair's_order": {"agree": 9, "disagree": 0, "too_close_to_tell": 1}}, "HSE06-D3(BJ) against r²SCAN+rVV10": {"on_each_member's_sign": {"agree": 5, "disagree": 0}, "on_each_pair's_order": {"agree": 9, "disagree": 0, "too_close_to_tell": 1}, "mean_difference": -0.598, "mean_absolute_difference_as_percent_of_the_mean_size": 9.4, "mean_absolute_difference_in_changes_between_members_as_percent_of_their_mean_size": 6.3}, "rev-vdW-DF2 against r²SCAN+rVV10": {"on_each_member's_sign": {"agree": 5, "disagree": 0}, "on_each_pair's_order": {"agree": 10, "disagree": 0}, "mean_difference": -0.906, "mean_absolute_difference_as_percent_of_the_mean_size": 14.3, "mean_absolute_difference_in_changes_between_members_as_percent_of_their_mean_size": 13.4}, "ωB97M-V against r²SCAN+rVV10": {"on_each_member's_sign": {"agree": 5, "disagree": 0}, "on_each_pair's_order": {"agree": 10, "disagree": 0}, "mean_difference": -0.328, "mean_absolute_difference_as_percent_of_the_mean_size": 5.2, "mean_absolute_difference_in_changes_between_members_as_percent_of_their_mean_size": 2.4}, "RPBE against r²SCAN+rVV10": {"on_each_member's_sign": {"agree": 5, "disagree": 0}, "on_each_pair's_order": {"agree": 10, "disagree": 0}, "mean_difference": -2.32, "mean_absolute_difference_as_percent_of_the_mean_size": 36.5, "mean_absolute_difference_in_changes_between_members_as_percent_of_their_mean_size": 33.9}}}, {"quantity": "the energy to take up the last ligand from another reagent, in eV", "methods_and_checks": ["A model of a step in thermal atomic layer etching. Materials and reagents are varied systematically, so this pair needn't be a known or workable etch. Each value is the energy of its equation's right side less the left, so a large positive one is a very unfavourable step. What isn't in square brackets is a gas. Each gas is the one written molecule, though some would condense or form dimers, as those of Al and Ga do strongly. Plane-wave PAW DFT, with no zero-point terms. Learned potentials proposed the structures, r²SCAN+rVV10 converged them, and any other method is a single point on those. RPBE has no dispersion term, so can put a state that dispersion binds, as it does a large adsorbed molecule, far too high. This sort missed our check against the temperatures at which chlorosilanes and TiCl₄ begin to etch fluoride powders, which tests only an order. Over 17 cases, the energy of an atom's whole removal from one flat face in r²SCAN+rVV10 put 28 of 38 like pairs (74%) in the measured order, where the mark was 75% and chance gives 50%. Those cases rest on seven slabs, and no other ligand or sort of surface was tested. With two or more ligands on the atom, one search alone can miss a far lower form. "], "members": [{"member": "amorphous AlF₃", "note": "[surface] + SiH₄ → [Al with 1 H] + SiH₃F. Its own record lists a doubt.", "r²SCAN+rVV10": 0.65, "HSE06-D3(BJ)": 0.61, "rev-vdW-DF2": 0.56, "RPBE": 0.57, "ωB97M-V": 0.58}, {"member": "α-AlF₃(01-12) at its fivefold site", "note": "[surface] + SiH₄ → [Al with 1 H] + SiH₃F. By a learned potential, the surface with 1 H on its Al atom and 1 F fewer is metastable by about 0.5 eV.", "r²SCAN+rVV10": 1.23, "HSE06-D3(BJ)": 1.1, "rev-vdW-DF2": 1.05, "RPBE": 0.87, "ωB97M-V": 1.18}, {"member": "α-AlF₃(01-12) at its sixfold site", "note": "[surface] + SiH₄ → [Al with 1 H] + SiH₃F.", "r²SCAN+rVV10": 0.82, "HSE06-D3(BJ)": 0.76, "rev-vdW-DF2": 0.71, "RPBE": 0.69, "ωB97M-V": 0.75}, {"member": "α-AlF₃(01-12) with one added AlF₃ unit", "note": "[surface] + SiH₄ → [Al with 1 H] + SiH₃F.", "r²SCAN+rVV10": 0.6, "HSE06-D3(BJ)": 0.56, "rev-vdW-DF2": 0.51, "RPBE": 0.51, "ωB97M-V": 0.52}, {"member": "α-AlF₃(11-20)", "note": "[surface] + SiH₄ → [Al with 1 H] + SiH₃F.", "r²SCAN+rVV10": 0.62, "HSE06-D3(BJ)": 0.57, "rev-vdW-DF2": 0.53, "RPBE": 0.53, "ωB97M-V": 0.54}], "agreement": {"margin": 0.03, "all methods but RPBE": {"on_each_member's_sign": {"agree": 5, "disagree": 0}, "on_each_pair's_order": {"agree": 8, "disagree": 0, "too_close_to_tell": 2}}, "all methods": {"on_each_member's_sign": {"agree": 5, "disagree": 0}, "on_each_pair's_order": {"agree": 8, "disagree": 0, "too_close_to_tell": 2}}, "HSE06-D3(BJ) against r²SCAN+rVV10": {"on_each_member's_sign": {"agree": 5, "disagree": 0}, "on_each_pair's_order": {"agree": 8, "disagree": 0, "too_close_to_tell": 2}, "mean_difference": -0.064, "mean_absolute_difference_as_percent_of_the_mean_size": 8.2, "mean_absolute_difference_in_changes_between_members_as_percent_of_their_mean_size": 13.7}, "rev-vdW-DF2 against r²SCAN+rVV10": {"on_each_member's_sign": {"agree": 5, "disagree": 0}, "on_each_pair's_order": {"agree": 8, "disagree": 0, "too_close_to_tell": 2}, "mean_difference": -0.112, "mean_absolute_difference_as_percent_of_the_mean_size": 14.3, "mean_absolute_difference_in_changes_between_members_as_percent_of_their_mean_size": 13.7}, "ωB97M-V against r²SCAN+rVV10": {"on_each_member's_sign": {"agree": 5, "disagree": 0}, "on_each_pair's_order": {"agree": 8, "disagree": 0, "too_close_to_tell": 2}, "mean_difference": -0.07, "mean_absolute_difference_as_percent_of_the_mean_size": 8.9, "mean_absolute_difference_in_changes_between_members_as_percent_of_their_mean_size": 4.8}, "RPBE against r²SCAN+rVV10": {"on_each_member's_sign": {"agree": 5, "disagree": 0}, "on_each_pair's_order": {"agree": 8, "disagree": 0, "too_close_to_tell": 2}, "mean_difference": -0.15, "mean_absolute_difference_as_percent_of_the_mean_size": 19.1, "mean_absolute_difference_in_changes_between_members_as_percent_of_their_mean_size": 41.1}}}, {"quantity": "the energy of the whole removal from this site by that reagent, in eV", "methods_and_checks": ["A model of a step in thermal atomic layer etching. Materials and reagents are varied systematically, so this pair needn't be a known or workable etch. Each value is the energy of its equation's right side less the left, so a large positive one is a very unfavourable step. What isn't in square brackets is a gas. Each gas is the one written molecule, though some would condense or form dimers, as those of Al and Ga do strongly. Plane-wave PAW DFT, with no zero-point terms. Learned potentials proposed the structures, r²SCAN+rVV10 converged them, and any other method is a single point on those. RPBE has no dispersion term, so can put a state that dispersion binds, as it does a large adsorbed molecule, far too high. This sort missed our check against the temperatures at which chlorosilanes and TiCl₄ begin to etch fluoride powders, which tests only an order. Over 17 cases, the energy of an atom's whole removal from one flat face in r²SCAN+rVV10 put 28 of 38 like pairs (74%) in the measured order, where the mark was 75% and chance gives 50%. Those cases rest on seven slabs, and no other ligand or sort of surface was tested. With two or more ligands on the atom, one search alone can miss a far lower form. "], "members": [{"member": "amorphous AlF₃", "note": "[surface] + SiH₄ → [vacancy] + AlHF₂ + SiH₃F. Its own record lists a doubt.", "r²SCAN+rVV10": 4.86, "HSE06-D3(BJ)": 4.37, "rev-vdW-DF2": 4.1, "RPBE": 2.88, "ωB97M-V": 4.61}, {"member": "α-AlF₃(01-12) at its fivefold site", "note": "[surface] + SiH₄ → [vacancy] + AlHF₂ + SiH₃F. In r²SCAN+rVV10 the vacancy can heal by 0.7 eV.", "r²SCAN+rVV10": 6.16, "HSE06-D3(BJ)": 5.68, "rev-vdW-DF2": 5.17, "RPBE": 3.69, "ωB97M-V": 5.87}, {"member": "α-AlF₃(01-12) at its sixfold site", "note": "[surface] + SiH₄ → [vacancy] + AlHF₂ + SiH₃F. In r²SCAN+rVV10 the vacancy can heal by 0.8 eV.", "r²SCAN+rVV10": 6.23, "HSE06-D3(BJ)": 5.74, "rev-vdW-DF2": 5.23, "RPBE": 3.77, "ωB97M-V": 5.93}, {"member": "α-AlF₃(01-12) with one added AlF₃ unit", "note": "[surface] + SiH₄ → [vacancy] + AlHF₂ + SiH₃F.", "r²SCAN+rVV10": 3.98, "HSE06-D3(BJ)": 3.64, "rev-vdW-DF2": 3.27, "RPBE": 2.27, "ωB97M-V": 3.72}, {"member": "α-AlF₃(11-20)", "note": "[surface] + SiH₄ → [vacancy] + AlHF₂ + SiH₃F. In r²SCAN+rVV10 the vacancy can heal by 0.9 eV.", "r²SCAN+rVV10": 4.75, "HSE06-D3(BJ)": 4.35, "rev-vdW-DF2": 3.94, "RPBE": 2.69, "ωB97M-V": 4.46}], "agreement": {"margin": 0.03, "all methods but RPBE": {"on_each_member's_sign": {"agree": 5, "disagree": 0}, "on_each_pair's_order": {"agree": 9, "disagree": 0, "too_close_to_tell": 1}}, "all methods": {"on_each_member's_sign": {"agree": 5, "disagree": 0}, "on_each_pair's_order": {"agree": 9, "disagree": 0, "too_close_to_tell": 1}}, "HSE06-D3(BJ) against r²SCAN+rVV10": {"on_each_member's_sign": {"agree": 5, "disagree": 0}, "on_each_pair's_order": {"agree": 9, "disagree": 0, "too_close_to_tell": 1}, "mean_difference": -0.44, "mean_absolute_difference_as_percent_of_the_mean_size": 8.5, "mean_absolute_difference_in_changes_between_members_as_percent_of_their_mean_size": 6.6}, "rev-vdW-DF2 against r²SCAN+rVV10": {"on_each_member's_sign": {"agree": 5, "disagree": 0}, "on_each_pair's_order": {"agree": 10, "disagree": 0}, "mean_difference": -0.854, "mean_absolute_difference_as_percent_of_the_mean_size": 16.4, "mean_absolute_difference_in_changes_between_members_as_percent_of_their_mean_size": 13.7}, "ωB97M-V against r²SCAN+rVV10": {"on_each_member's_sign": {"agree": 5, "disagree": 0}, "on_each_pair's_order": {"agree": 10, "disagree": 0}, "mean_difference": -0.278, "mean_absolute_difference_as_percent_of_the_mean_size": 5.4, "mean_absolute_difference_in_changes_between_members_as_percent_of_their_mean_size": 2.2}, "RPBE against r²SCAN+rVV10": {"on_each_member's_sign": {"agree": 5, "disagree": 0}, "on_each_pair's_order": {"agree": 10, "disagree": 0}, "mean_difference": -2.14, "mean_absolute_difference_as_percent_of_the_mean_size": 41.1, "mean_absolute_difference_in_changes_between_members_as_percent_of_their_mean_size": 33.8}}}]}